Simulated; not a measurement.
{"formula": "CeCdPa2O8", "space_group": "I-4m2", "property": "Bader charges", "method": {"name": "r²SCAN, with Bader's analysis of the density", "program": "our DFT code", "known_error": "In our tests on over 100 crystals, our DFT code's and VASP's mean charges of an element differed by 0.01 e in the median, and by about 0.3 e at most, in perchlorates, where our DFT code's match a calculation with all the electrons."}, "notes": ["A Bader charge is not an oxidation state: in a salt it's usually smaller, and in an alloy it also counts how the atoms share the space.", "Our own script averages the atoms' charges, and gives any maximum of the density on a bond between two like atoms of a non-metal or metalloid to those atoms.", "The values leave out spin–orbit coupling.", "The remaining notes are on the crystal's structure and ground state.", "Few compounds of Pa have been made, so a missing competing phase is likelier than usual.", "Where empty 5f levels set the gap, that in r²SCAN can be far narrower than a hybrid functional's, and we haven't tested it against measurement."], "structure": {"cell": {"a": 5.402, "c": 10.735}, "sites": [["Ce", "2a", 0, 0, 0], ["Cd", "2c", 0, 0.5, 0.25], ["Pa", "2b", 0, 0, 0.5], ["Pa", "2d", 0, 0.5, 0.75], ["O", "16j", 0.2364, 0.2547, 0.6228]], "relaxed_in": "r²SCAN", "starting_structure": "a calculated one from the Alexandria database"}, "values": {"mean_charges_e": {"Ce": 2.41, "Cd": 1.42, "Pa": 2.99, "O": -1.22}, "mean_basin_volumes_Å3": {"Ce": 14.9, "Cd": 13.5, "Pa": 15.0, "O": 12.3}}, "ground_state": {"method": "r²SCAN", "program": "our DFT code", "energy_above_hull_meV_per_atom": 0, "magnetic_order": "none"}, "run_times": {"this_property": ["Our DFT code, r²SCAN single point with Bader charges (12 atoms, 245 k-points): 59 s on 4 vCPUs (Intel Xeon)."]}}